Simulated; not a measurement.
{"formula": "Pb2ScAlSe5", "space_group": "Cmc2_1", "property": "orbital make-up of the electronic states", "method": {"name": "r²SCAN+rVV10, with Löwdin's projections of the states", "program": "our DFT code", "known_error": "In our tests on 61 crystals, our DFT code and VASP agreed within 0.05 eV on a centre and 1 point on a share nine times in ten, but another choice of orbitals often changes a share by 10 to 60% of itself, and typically moves a centre by 0.1 eV, or by 0.3 for an early metal's d and 0.7 for a metal's p."}, "notes": ["Our DFT code projects the states on free atoms' orbitals, made orthogonal by Löwdin's method, and our own script averages over energy, so counts and shares are approximate.", "A shell's centre is the mean energy of the middle 80% of its filled states, over all its element's atoms, and its marks are the means around their 10% and 90% points. Its count includes its share of the bonds, so a formally empty shell has one too.", "Energies are from the valence-band top, and states are counted down to −17 eV. A shell may have gaps between its marks, so its centre is a mean and needn't be a level. Weight in a distant band can pull a mark far out, and the centre too.", "The shares of the highest filled and the lowest empty state are means over any states that are degenerate with them. Those within 0.3 eV can differ, since a flatter band nearby can outweigh that state.", "The rest of the states lies in shells that aren't named, such as most elements' outer s, or in no orbital, as between the atoms. Most metals' empty p shells aren't projected on, so their neighbours' counts and shares take in part of that weight.", "The d shell of Sc is wide enough to take in part of the neighbours' states, so its weight in the filled states can be too high.", "These states are calculated without spin–orbit coupling, which would split Pb 6p and Se 4p.", "The remaining notes are on the crystal's structure and ground state.", "Without spin–orbit coupling, the gap in r²SCAN+rVV10 of a compound of Pb, Bi or Po can be far wider than the real one, as it is in PbTe and Bi₂Te₃.", "With spin–orbit coupling a gap in r²SCAN+rVV10 is usually too narrow, so it needn't be nearer the real one than the gap without."], "values": {"filled_shells": {"Pb 6s": {"electrons_per_atom": 1.9, "centre_eV": -7.26, "lower_mark_eV": -9.3, "upper_mark_eV": -1.7}, "Pb 6p": {"electrons_per_atom": 1.5, "centre_eV": null, "lower_mark_eV": null, "upper_mark_eV": -1.3}, "Sc 3d": {"electrons_per_atom": 1.6, "centre_eV": null, "lower_mark_eV": null, "upper_mark_eV": -1.1}, "Al 3p": {"electrons_per_atom": 1.7, "centre_eV": null, "lower_mark_eV": null, "upper_mark_eV": -2.1}, "Se 4p": {"electrons_per_atom": 4.6, "centre_eV": -2.31, "lower_mark_eV": -4.7, "upper_mark_eV": -0.9}}, "shares_within_0.3_eV_of_the_valence_band_top_percent": {"Se 4p": 77, "Pb 6s": 14, "Pb 6p": 4, "Sc 3d": 3, "the rest": 2}, "shares_within_0.3_eV_of_the_conduction_band_bottom_percent": {"Pb 6p": 44, "Sc 3d": 34, "Se 4p": 10, "Al 3p": 1, "the rest": 11}, "shares_of_the_highest_filled_state_percent": {"Se 4p": 73, "Pb 6s": 20, "Sc 3d": 2, "Pb 6p": 2, "Al 3p": 1, "the rest": 2}, "shares_of_the_lowest_empty_state_percent": {"Pb 6p": 67, "Se 4p": 11, "Sc 3d": 7, "the rest": 15}}, "structure": {"cell": {"a": 3.952, "b": 17.922, "c": 12.99}, "sites": [["Pb", "4a", 0, 0.122, 0], ["Pb", "4a", 0, 0.1316, 0.3497], ["Sc", "4a", 0, 0.2016, 0.7053], ["Al", "4a", 0, 0.4404, 0.1052], ["Se", "4a", 0, 0.0435, 0.7116], ["Se", "4a", 0, 0.296, 0.3475], ["Se", "4a", 0, 0.3106, 0.0595], ["Se", "4a", 0, 0.3498, 0.6892], ["Se", "4a", 0, 0.4942, 0.4491]], "relaxed_in": "r²SCAN+rVV10", "starting_structure": "a calculated one from the Alexandria database"}, "ground_state": {"method": "r²SCAN+rVV10", "program": "our DFT code", "energy_above_hull_meV_per_atom": 0, "magnetic_order": "none"}, "notes_on_the_results": {"notes": ["Part of Pb 6p lies far down, among the s bands, which pull its lower mark down to −12.2 eV, and can pull its centre too, which comes out at −3.80 eV, so neither is given as a value.", "Part of Sc 3d lies far down, among the s bands, which pull its lower mark down to −8.6 eV, and can pull its centre too, which comes out at −2.46 eV, so neither is given as a value.", "Part of Al 3p lies far down, among the s bands, which pull its lower mark down to −12.9 eV, and can pull its centre too, which comes out at −6.27 eV, so neither is given as a value."]}, "run_times": {"this_property": ["Our DFT code, r²SCAN+rVV10 single point with density of states (18 atoms, 147 k-points, 980-point k-mesh for the density of states): 7.3 min on 16 vCPUs (Intel Xeon)."]}}